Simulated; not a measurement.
{"formula": "Ca2PdIn3", "space_group": "Pmm2", "property": "Bader charges", "method": {"name": "r²SCAN, with Bader's analysis of the density", "program": "our DFT code", "known_error": "In our tests on over 100 crystals, our DFT code's and VASP's mean charges of an element differed by 0.01 e in the median, and by about 0.3 e at most, in perchlorates, where our DFT code's match a calculation with all the electrons."}, "notes": ["Sites are numbered by element in the order of the structure's list, and are given only where an element's atoms differ by 0.05 e or more.", "A Bader charge is not an oxidation state: in a salt it's usually smaller, and in an alloy it also counts how the atoms share the space.", "Our own script averages the atoms' charges, and gives any maximum of the density on a bond between two like atoms of a non-metal or metalloid to those atoms.", "Electrons between the atoms, as in an electride, count as an atom's unless the density has a maximum there."], "values": {"mean_charges_e": {"Ca": 1.37, "Pd": -1.1, "In": -0.55}, "charges_of_unlike_sites_e": {"In1": -0.49, "In2": -0.47, "In3": -0.68}, "mean_basin_volumes_Å3": {"Ca": 14.8, "Pd": 28.4, "In": 31.0}}, "structure": {"cell": {"a": 3.715, "b": 4.774, "c": 8.521}, "sites": [["Ca", "1a", 0, 0, 0], ["Ca", "1b", 0, 0.5, 0.4549], ["Pd", "1c", 0.5, 0, 0.3051], ["In", "1c", 0.5, 0, 0.6249], ["In", "1d", 0.5, 0.5, 0.1501], ["In", "1d", 0.5, 0.5, 0.8093]], "relaxed_in": "r²SCAN", "starting_structure": "a calculated one from the Alexandria database"}, "ground_state": {"method": "r²SCAN", "program": "our DFT code", "energy_above_hull_meV_per_atom": 74, "magnetic_order": "none"}, "run_times": {"this_property": ["Our DFT code, r²SCAN single point with Bader charges (6 atoms, 594 k-points): 34 s on 4 vCPUs (AMD EPYC)."]}}